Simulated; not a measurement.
{"formula": "LuMnF7", "space_group": "P2_1/m", "property": "Bader charges", "method": {"name": "r²SCAN+U (U = 1.7 eV on Mn), with Bader's analysis of the density", "program": "our DFT code", "known_error": "In our tests on over 100 crystals, our DFT code's and VASP's mean charges of an element differed by 0.01 e in the median, and by about 0.3 e at most, in perchlorates, where our DFT code's match a calculation with all the electrons."}, "notes": ["Sites are numbered by element in the order of the structure's list, and are given only where an element's atoms differ by 0.05 e or more.", "A Bader charge is not an oxidation state: in a salt it's usually smaller, and in an alloy it also counts how the atoms share the space.", "Our own script averages the atoms' charges, and gives any maximum of the density on a bond between two like atoms of a non-metal or metalloid to those atoms.", "The remaining notes are on the crystal's structure and ground state.", "In our tests on five chlorides and bromides, the gap in r²SCAN with a U was up to 1.5 eV too narrow. We have tested no fluoride, whose gap may be several eV too narrow.", "r²SCAN+U can choose the wrong magnetic order, or give one to a crystal that really has none."], "values": {"mean_charges_e": {"Lu": 2.43, "Mn": 2.32, "F": -0.68}, "charges_of_unlike_sites_e": {"F1": -0.77, "F2": -0.67, "F3": -0.63, "F4": -0.66, "F5": -0.67}, "mean_basin_volumes_Å3": {"Lu": 11.3, "Mn": 6.2, "F": 14.0}}, "structure": {"cell": {"a": 5.689, "b": 5.469, "c": 7.906, "beta": 104.28}, "sites": [["Lu", "2e", 0.1513, 0.25, 0.1982], ["Mn", "2e", 0.32, 0.25, 0.7255], ["F", "2a", 0, 0, 0], ["F", "2e", 0.2792, 0.25, 0.4896], ["F", "2e", 0.3747, 0.25, 0.9571], ["F", "4f", 0.0924, 0.0119, 0.7], ["F", "4f", 0.4474, 0.5172, 0.2599]], "relaxed_in": "r²SCAN+U (U = 1.7 eV on Mn)", "starting_structure": "a guess, made by putting other elements into another crystal's structure, and relaxing or resizing it with learned potentials"}, "ground_state": {"method": "r²SCAN+U", "program": "our DFT code", "energy_above_hull_meV_per_atom": 0, "magnetic_order": "antiferromagnetic"}, "notes_on_the_results": {"notes": ["The basins leave out 3% of the cell, where the density is under 0.001 electrons per bohr³."]}, "run_times": {"this_property": ["Our DFT code, r²SCAN+U single point with Bader charges (36 atoms, 105 k-points, spin-polarised): 2.0 min on 16 vCPUs (Intel Xeon)."]}}